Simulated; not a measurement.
{"formula": "Cu2(PO4)F", "space_group": "C2/c", "property": "infrared spectrum", "method": {"name": "r²SCAN, from the harmonic vibrations at Γ and the Born charges, with those charges from Berry phases, and with the electronic permittivity in HSE06", "program": "dft", "known_error": "In our tests of r²SCAN on 200 measured infrared and Raman lines of 41 crystals, half of the frequencies were within 1.6% and nine in ten within 7%, soft ones worst, but no intensity was compared with a measurement; none of those tests was on a magnet."}, "notes": ["In our tests HSE06's electronic permittivity was 5% below the measured one in MnO, and 7 to 25% below PBEsol+U's in four oxides.", "By symmetry, the optical modes are 24Ag + 24Bg, seen in Raman spectra alone; and 23Au + 22Bu, seen in infrared spectra alone.", "Only a few kinds of bond are examined in naming a mode's motion, so it may also stretch others.", "The magnetic order has less symmetry than the atoms, and the modes are averaged over its domains, so any splitting that it causes is left out.", "The lines are at their harmonic, transverse frequencies. Stability away from Γ wasn't calculated. Intensities are areas, averaged over directions and for a mole of the formula as it's written. A relative one has the largest as 100, and is null where symmetry forbids the line. Brackets give the direction of the field that is absorbed. Only the main shares of the kinetic energy are given.", "The remaining notes are on the crystal's structure and ground state.", "r²SCAN can choose the wrong magnetic order, or give one to a crystal that really has none."], "caution": "Some of these results are doubtful; see the notes after them.", "values": {"infrared_active_lines": 45, "strongest_line_cm-1": 1069, "its_intensity_km_per_mol": 898, "total_intensity_km_per_mol": 5262, "highest_polar_longitudinal_frequency_cm-1": 1159, "lines": [{"frequency_cm-1": 41, "symmetry": "Bu (⊥ b)", "relative_intensity": 5, "raman_active": false, "kinetic_energy": "Cu 87%"}, {"frequency_cm-1": 71, "symmetry": "Au (∥ b)", "relative_intensity": 7, "raman_active": false, "kinetic_energy": "Cu 84%"}, {"frequency_cm-1": 85, "symmetry": "Bg", "relative_intensity": null, "raman_active": true, "kinetic_energy": "Cu 80%"}, {"frequency_cm-1": 89, "symmetry": "Bu (⊥ b)", "relative_intensity": 6, "raman_active": false, "kinetic_energy": "Cu 84%"}, {"frequency_cm-1": 90, "symmetry": "Ag", "relative_intensity": null, "raman_active": true, "kinetic_energy": "Cu 96%"}, {"frequency_cm-1": 96, "symmetry": "Au (∥ b)", "relative_intensity": 0, "raman_active": false, "kinetic_energy": "Cu 86%"}, {"frequency_cm-1": 98, "symmetry": "Bg", "relative_intensity": null, "raman_active": true, "kinetic_energy": "Cu 87%"}, {"frequency_cm-1": 107, "symmetry": "Ag", "relative_intensity": null, "raman_active": true, "kinetic_energy": "Cu 58%, O 23%"}, {"frequency_cm-1": 111, "symmetry": "Bu (⊥ b)", "relative_intensity": 0, "raman_active": false, "kinetic_energy": "Cu 38%, F 36%, O 17%"}, {"frequency_cm-1": 114, "symmetry": "Ag", "relative_intensity": null, "raman_active": true, "kinetic_energy": "Cu 74%, O 20%"}, {"frequency_cm-1": 118, "symmetry": "Bg", "relative_intensity": null, "raman_active": true, "kinetic_energy": "O 35%, F 32%, Cu 23%"}, {"frequency_cm-1": 124, "symmetry": "Bu (⊥ b)", "relative_intensity": 0, "raman_active": false, "kinetic_energy": "O 37%, F 35%, Cu 26%"}, {"frequency_cm-1": 130, "symmetry": "Bg", "relative_intensity": null, "raman_active": true, "kinetic_energy": "Cu 58%, O 37%"}, {"frequency_cm-1": 137, "symmetry": "Au (∥ b)", "relative_intensity": 0, "raman_active": false, "kinetic_energy": "F 38%, O 29%, Cu 28%"}, {"frequency_cm-1": 140, "symmetry": "Ag", "relative_intensity": null, "raman_active": true, "kinetic_energy": "Cu 54%, O 25%"}, {"frequency_cm-1": 149, "symmetry": "Au (∥ b)", "relative_intensity": 1, "raman_active": false, "kinetic_energy": "Cu 54%, O 31%"}, {"frequency_cm-1": 158, "symmetry": "Bg", "relative_intensity": null, "raman_active": true, "kinetic_energy": "Cu 43%, F 29%, O 20%"}, {"frequency_cm-1": 161, "symmetry": "Bu (⊥ b)", "relative_intensity": 0, "raman_active": false, "kinetic_energy": "F 45%, O 36%, Cu 17%"}, {"frequency_cm-1": 165, "symmetry": "Bg", "relative_intensity": null, "raman_active": true, "kinetic_energy": "Cu 50%, O 36%"}, {"frequency_cm-1": 170, "symmetry": "Au (∥ b)", "relative_intensity": 4, "raman_active": false, "kinetic_energy": "O 45%, Cu 34%"}, {"frequency_cm-1": 173, "symmetry": "Ag", "relative_intensity": null, "raman_active": true, "kinetic_energy": "Cu 40%, O 38%, F 15%"}, {"frequency_cm-1": 175, "symmetry": "Ag", "relative_intensity": null, "raman_active": true, "kinetic_energy": "F 64%, Cu 19%"}, {"frequency_cm-1": 185, "symmetry": "Bu (⊥ b)", "relative_intensity": 6, "raman_active": false, "kinetic_energy": "O 71%"}, {"frequency_cm-1": 186, "symmetry": "Au (∥ b)", "relative_intensity": 2, "raman_active": false, "kinetic_energy": "F 34%, O 33%, Cu 27%"}, {"frequency_cm-1": 188, "symmetry": "Ag", "relative_intensity": null, "raman_active": true, "kinetic_energy": "Cu 53%, O 32%"}, {"frequency_cm-1": 195, "symmetry": "Bg", "relative_intensity": null, "raman_active": true, "kinetic_energy": "Cu 39%, O 29%, F 24%"}, {"frequency_cm-1": 200, "symmetry": "Bu (⊥ b)", "relative_intensity": 7, "raman_active": false, "kinetic_energy": "O 63%, Cu 21%"}, {"frequency_cm-1": 203, "symmetry": "Au (∥ b)", "relative_intensity": 0, "raman_active": false, "kinetic_energy": "O 43%, F 36%, Cu 19%"}, {"frequency_cm-1": 207, "symmetry": "Bg", "relative_intensity": null, "raman_active": true, "kinetic_energy": "Cu 43%, O 31%, F 23%"}, {"frequency_cm-1": 216, "symmetry": "Ag", "relative_intensity": null, "raman_active": true, "kinetic_energy": "Cu 43%, O 27%, F 24%"}, {"frequency_cm-1": 226, "symmetry": "Au (∥ b)", "relative_intensity": 0, "raman_active": false, "kinetic_energy": "O 57%, Cu 22%"}, {"frequency_cm-1": 230, "symmetry": "Ag", "relative_intensity": null, "raman_active": true, "kinetic_energy": "O 70%, Cu 17%", "motion": "turns PO₄ groups"}, {"frequency_cm-1": 234, "symmetry": "Au (∥ b)", "relative_intensity": 1, "raman_active": false, "kinetic_energy": "Cu 53%, O 29%"}, {"frequency_cm-1": 235, "symmetry": "Bg", "relative_intensity": null, "raman_active": true, "kinetic_energy": "F 59%, O 23%"}, {"frequency_cm-1": 248, "symmetry": "Ag", "relative_intensity": null, "raman_active": true, "kinetic_energy": "O 50%, F 24%, Cu 17%"}, {"frequency_cm-1": 249, "symmetry": "Bu (⊥ b)", "relative_intensity": 4, "raman_active": false, "kinetic_energy": "Cu 49%, O 40%"}, {"frequency_cm-1": 254, "symmetry": "Bg", "relative_intensity": null, "raman_active": true, "kinetic_energy": "O 70%, Cu 23%"}, {"frequency_cm-1": 261, "symmetry": "Au (∥ b)", "relative_intensity": 0, "raman_active": false, "kinetic_energy": "O 40%, F 30%, Cu 22%"}, {"frequency_cm-1": 261, "symmetry": "Bg", "relative_intensity": null, "raman_active": true, "kinetic_energy": "O 41%, Cu 33%"}, {"frequency_cm-1": 263, "symmetry": "Ag", "relative_intensity": null, "raman_active": true, "kinetic_energy": "O 35%, Cu 33%, F 26%"}, {"frequency_cm-1": 269, "symmetry": "Bu (⊥ b)", "relative_intensity": 11, "raman_active": false, "kinetic_energy": "Cu 52%, O 24%, F 18%"}, {"frequency_cm-1": 277, "symmetry": "Bu (⊥ b)", "relative_intensity": 6, "raman_active": false, "kinetic_energy": "O 41%, F 29%, Cu 21%"}, {"frequency_cm-1": 279, "symmetry": "Ag", "relative_intensity": null, "raman_active": true, "kinetic_energy": "O 60%, Cu 20%"}, {"frequency_cm-1": 286, "symmetry": "Bg", "relative_intensity": null, "raman_active": true, "kinetic_energy": "O 51%, Cu 38%"}, {"frequency_cm-1": 296, "symmetry": "Au (∥ b)", "relative_intensity": 9, "raman_active": false, "kinetic_energy": "Cu 45%, O 30%"}, {"frequency_cm-1": 311, "symmetry": "Bg", "relative_intensity": null, "raman_active": true, "kinetic_energy": "O 54%, P 21%, Cu 18%"}, {"frequency_cm-1": 315, "symmetry": "Au (∥ b)", "relative_intensity": 4, "raman_active": false, "kinetic_energy": "O 71%, Cu 18%"}, {"frequency_cm-1": 322, "symmetry": "Bu (⊥ b)", "relative_intensity": 12, "raman_active": false, "kinetic_energy": "O 65%, Cu 24%"}, {"frequency_cm-1": 347, "symmetry": "Ag", "relative_intensity": null, "raman_active": true, "kinetic_energy": "O 62%, Cu 22%", "motion": "stretches Cu–O"}, {"frequency_cm-1": 397, "symmetry": "Au (∥ b)", "relative_intensity": 15, "raman_active": false, "kinetic_energy": "O 58%, Cu 29%", "motion": "stretches Cu–O"}, {"frequency_cm-1": 400, "symmetry": "Bu (⊥ b)", "relative_intensity": 0, "raman_active": false, "kinetic_energy": "O 53%, Cu 32%", "motion": "stretches Cu–O"}, {"frequency_cm-1": 401, "symmetry": "Au (∥ b)", "relative_intensity": 0, "raman_active": false, "kinetic_energy": "O 84%", "motion": "bends PO₄ groups"}, {"frequency_cm-1": 402, "symmetry": "Bg", "relative_intensity": null, "raman_active": true, "kinetic_energy": "O 79%", "motion": "stretches Cu–O"}, {"frequency_cm-1": 408, "symmetry": "Ag", "relative_intensity": null, "raman_active": true, "kinetic_energy": "O 61%, Cu 29%", "motion": "stretches Cu–O"}, {"frequency_cm-1": 411, "symmetry": "Bu (⊥ b)", "relative_intensity": 7, "raman_active": false, "kinetic_energy": "O 75%", "motion": "bends PO₄ groups"}, {"frequency_cm-1": 420, "symmetry": "Bg", "relative_intensity": null, "raman_active": true, "kinetic_energy": "O 71%, Cu 18%", "motion": "stretches Cu–O"}, {"frequency_cm-1": 422, "symmetry": "Ag", "relative_intensity": null, "raman_active": true, "kinetic_energy": "O 85%", "motion": "bends PO₄ groups"}, {"frequency_cm-1": 451, "symmetry": "Bu (⊥ b)", "relative_intensity": 26, "raman_active": false, "kinetic_energy": "F 68%, O 22%", "motion": "stretches Cu–F"}, {"frequency_cm-1": 456, "symmetry": "Bg", "relative_intensity": null, "raman_active": true, "kinetic_energy": "F 78%", "motion": "stretches Cu–F"}, {"frequency_cm-1": 460, "symmetry": "Ag", "relative_intensity": null, "raman_active": true, "kinetic_energy": "F 86%", "motion": "stretches Cu–F"}, {"frequency_cm-1": 461, "symmetry": "Au (∥ b)", "relative_intensity": 2, "raman_active": false, "kinetic_energy": "F 72%", "motion": "stretches Cu–F"}, {"frequency_cm-1": 479, "symmetry": "Ag", "relative_intensity": null, "raman_active": true, "kinetic_energy": "O 90%", "motion": "bends PO₄ groups"}, {"frequency_cm-1": 480, "symmetry": "Au (∥ b)", "relative_intensity": 0, "raman_active": false, "kinetic_energy": "O 91%", "motion": "bends PO₄ groups"}, {"frequency_cm-1": 489, "symmetry": "Bg", "relative_intensity": null, "raman_active": true, "kinetic_energy": "O 85%", "motion": "bends PO₄ groups"}, {"frequency_cm-1": 505, "symmetry": "Bu (⊥ b)", "relative_intensity": 2, "raman_active": false, "kinetic_energy": "O 85%", "motion": "bends PO₄ groups"}, {"frequency_cm-1": 540, "symmetry": "Bu (⊥ b)", "relative_intensity": 14, "raman_active": false, "kinetic_energy": "O 70%, P 27%", "motion": "bends PO₄ groups"}, {"frequency_cm-1": 545, "symmetry": "Bg", "relative_intensity": null, "raman_active": true, "kinetic_energy": "O 67%, P 31%", "motion": "bends PO₄ groups"}, {"frequency_cm-1": 560, "symmetry": "Ag", "relative_intensity": null, "raman_active": true, "kinetic_energy": "O 69%, P 27%", "motion": "bends PO₄ groups"}, {"frequency_cm-1": 563, "symmetry": "Au (∥ b)", "relative_intensity": 2, "raman_active": false, "kinetic_energy": "O 70%, P 23%", "motion": "bends PO₄ groups"}, {"frequency_cm-1": 573, "symmetry": "Ag", "relative_intensity": null, "raman_active": true, "kinetic_energy": "O 71%, P 25%", "motion": "bends PO₄ groups"}, {"frequency_cm-1": 575, "symmetry": "Au (∥ b)", "relative_intensity": 11, "raman_active": false, "kinetic_energy": "O 77%, P 20%", "motion": "bends PO₄ groups"}, {"frequency_cm-1": 580, "symmetry": "Bg", "relative_intensity": null, "raman_active": true, "kinetic_energy": "O 76%, P 21%", "motion": "bends PO₄ groups"}, {"frequency_cm-1": 591, "symmetry": "Bu (⊥ b)", "relative_intensity": 6, "raman_active": false, "kinetic_energy": "O 82%, P 17%", "motion": "bends PO₄ groups"}, {"frequency_cm-1": 608, "symmetry": "Bu (⊥ b)", "relative_intensity": 27, "raman_active": false, "kinetic_energy": "O 71%, P 25%", "motion": "bends PO₄ groups"}, {"frequency_cm-1": 627, "symmetry": "Ag", "relative_intensity": null, "raman_active": true, "kinetic_energy": "O 76%, P 23%", "motion": "bends PO₄ groups"}, {"frequency_cm-1": 639, "symmetry": "Au (∥ b)", "relative_intensity": 4, "raman_active": false, "kinetic_energy": "O 75%, P 21%", "motion": "bends PO₄ groups"}, {"frequency_cm-1": 644, "symmetry": "Bg", "relative_intensity": null, "raman_active": true, "kinetic_energy": "O 79%, P 17%", "motion": "bends PO₄ groups"}, {"frequency_cm-1": 947, "symmetry": "Ag", "relative_intensity": null, "raman_active": true, "kinetic_energy": "O 81%, P 19%", "motion": "stretches P–O"}, {"frequency_cm-1": 949, "symmetry": "Au (∥ b)", "relative_intensity": 3, "raman_active": false, "kinetic_energy": "O 87%", "motion": "stretches P–O"}, {"frequency_cm-1": 950, "symmetry": "Bu (⊥ b)", "relative_intensity": 32, "raman_active": false, "kinetic_energy": "O 89%", "motion": "stretches P–O"}, {"frequency_cm-1": 954, "symmetry": "Bg", "relative_intensity": null, "raman_active": true, "kinetic_energy": "O 91%", "motion": "stretches P–O"}, {"frequency_cm-1": 986, "symmetry": "Bg", "relative_intensity": null, "raman_active": true, "kinetic_energy": "O 66%, P 34%", "motion": "stretches P–O antisymmetrically"}, {"frequency_cm-1": 987, "symmetry": "Ag", "relative_intensity": null, "raman_active": true, "kinetic_energy": "O 71%, P 29%", "motion": "stretches P–O antisymmetrically"}, {"frequency_cm-1": 995, "symmetry": "Bu (⊥ b)", "relative_intensity": 90, "raman_active": false, "kinetic_energy": "O 68%, P 32%", "motion": "stretches P–O antisymmetrically"}, {"frequency_cm-1": 997, "symmetry": "Au (∥ b)", "relative_intensity": 61, "raman_active": false, "kinetic_energy": "O 64%, P 35%", "motion": "stretches P–O antisymmetrically"}, {"frequency_cm-1": 1014, "symmetry": "Bu (⊥ b)", "relative_intensity": 23, "raman_active": false, "kinetic_energy": "O 65%, P 35%", "motion": "stretches P–O antisymmetrically"}, {"frequency_cm-1": 1018, "symmetry": "Au (∥ b)", "relative_intensity": 55, "raman_active": false, "kinetic_energy": "O 69%, P 30%", "motion": "stretches P–O antisymmetrically"}, {"frequency_cm-1": 1033, "symmetry": "Ag", "relative_intensity": null, "raman_active": true, "kinetic_energy": "O 70%, P 30%", "motion": "stretches P–O antisymmetrically"}, {"frequency_cm-1": 1054, "symmetry": "Bg", "relative_intensity": null, "raman_active": true, "kinetic_energy": "O 67%, P 33%", "motion": "stretches P–O antisymmetrically"}, {"frequency_cm-1": 1066, "symmetry": "Au (∥ b)", "relative_intensity": 18, "raman_active": false, "kinetic_energy": "O 59%, P 40%", "motion": "stretches P–O antisymmetrically"}, {"frequency_cm-1": 1069, "symmetry": "Bu (⊥ b)", "relative_intensity": 100, "raman_active": false, "kinetic_energy": "O 59%, P 41%", "motion": "stretches P–O antisymmetrically"}, {"frequency_cm-1": 1091, "symmetry": "Ag", "relative_intensity": null, "raman_active": true, "kinetic_energy": "O 61%, P 38%", "motion": "stretches P–O antisymmetrically"}, {"frequency_cm-1": 1133, "symmetry": "Bg", "relative_intensity": null, "raman_active": true, "kinetic_energy": "O 60%, P 40%", "motion": "stretches P–O antisymmetrically"}]}, "structure": {"cell": {"a": 12.71, "b": 6.179, "c": 10.051, "beta": 119.2}, "sites": [["Cu", "8f", 0.0618, 0.2422, 0.0026], ["Cu", "8f", 0.1524, 0.3832, 0.3489], ["P", "8f", 0.1717, 0.1082, 0.8013], ["O", "8f", 0.0769, 0.0738, 0.6349], ["O", "8f", 0.137, 0.3046, 0.8679], ["O", "8f", 0.1824, 0.0853, 0.402], ["O", "8f", 0.2041, 0.3466, 0.1889], ["F", "8f", 0.0256, 0.3794, 0.4042]], "relaxed_in": "r²SCAN", "starting_structure": "a measured one from the Crystallography Open Database"}, "ground_state": {"method": "r²SCAN", "program": "dft", "energy_above_hull_meV_per_atom": 0, "magnetic_order": "antiferromagnetic"}, "notes_on_the_results": {"notes": ["The second strongest line, at 995 cm⁻¹, is 90% as strong as the strongest, so a small error could make them change places.", "The Born charges, as means over directions and each element's atoms, are 2.30 for Cu, 4.02 for P, −1.85 for O and −1.21 for F. A line's dipole needn't follow from the mean Born charges, since their principal values run from −2.95 to −0.95 for O and from −1.83 to −0.84 for F.", "The polar mode at 41 cm⁻¹ is so soft that it would need more k-points than we allow.", "The remaining notes are on the crystal's structure and ground state.", "Without a U, the gap in r²SCAN of a compound with moments on an open d shell can be several times too narrow."]}, "run_times": {"this_property": ["r²SCAN finite-difference Γ-point phonons with their ground state (64 atoms, 45 k-points, spin-polarised): 3.6 h on 16 vCPUs (AMD EPYC).", "r²SCAN single point with Berry-phase polarisation, 97 runs (64 atoms, 96 k-points, spin-polarised): 2.9 to 5.7 min each on 16 vCPUs (AMD EPYC), summing to 6.8 h.", "HSE06 single point (64 atoms, 18 k-points, spin-polarised): 5.2 min on 16 vCPUs (AMD EPYC).", "HSE06 DFPT permittivity and Born charges with their ground state (64 atoms, 18 k-points, further k-points of its own for the field's response, spin-polarised): 60 min on 32 vCPUs (AMD EPYC).", "Together these used 201 vCPU-hours."]}}